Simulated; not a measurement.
{"series": "Capture at the (-1/-2) level of interstitials in β-Ga₂O₃", "what_changes": "the atom that is put in", "about": "These values are gathered from the members' own records, and the series may have further members that aren't given here. A pair of members is compared in the methods that have both. The methods disagree on it if two put it in opposite orders, each by more than any stated margin, and it's otherwise too close to tell if one is within that margin. Signs are counted likewise. A percentage is null where the mean size is within the margin. Agreement between methods doesn't show that they're right.", "quantities": [{"quantity": "the level above the valence band, in eV", "methods_and_checks": ["DFT, in supercells of 120 to 224 sites, with the screened hybrid HSE06, r²SCAN with 1/ε∞ of exact exchange (DD-r²SCAN), the middle-range hybrid HISS and plain r²SCAN. Each has its own band edges and its own curves, along the line between the two charges' minima. A small v is a vacancy. HSE06's levels passed their lab check, missing 55 measured ones, mostly in Si, Ge and GaN, by 0.13 eV on average (10% of the gap), while HISS's and r²SCAN's failed it. HSE06's differences within a host missed by 0.14 eV, nearly their own mean size, its only three in oxides were about 0.4 eV too shallow, and no gate oxide or silicon nitride was checked."], "members": [{"member": "C_i", "HSE06": 3.76, "DD-r²SCAN": 4.54, "HISS": 4.41, "r²SCAN": 2.95}, {"member": "O_i", "note": "-1 is never the stable charge. Its own record has further notes.", "HSE06": 3.08, "r²SCAN": 2.27}], "agreement": {"margin": 0.03, "all methods": {"on_each_member's_sign": {"agree": 2, "disagree": 0}, "on_each_pair's_order": {"agree": 1, "disagree": 0}}, "r²SCAN against HSE06": {"on_each_member's_sign": {"agree": 2, "disagree": 0}, "on_each_pair's_order": {"agree": 1, "disagree": 0}, "mean_difference": -0.81, "mean_absolute_difference_as_percent_of_the_mean_size": 23.7, "mean_absolute_difference_in_changes_between_members_as_percent_of_their_mean_size": 0.0}}}, {"quantity": "the mean of the two charges' relaxation energies, in eV", "methods_and_checks": ["DFT, in supercells of 120 to 224 sites, with the screened hybrid HSE06, r²SCAN with 1/ε∞ of exact exchange (DD-r²SCAN), the middle-range hybrid HISS and plain r²SCAN. Each has its own band edges and its own curves, along the line between the two charges' minima. A small v is a vacancy. These missed their lab check: 20 in HSE06, mostly in GaN, were too large by 0.17 eV on average (53% of their mean), as an offset and not a factor, though changes within a host were good to 28%."], "members": [{"member": "C_i", "HSE06": 1.22, "DD-r²SCAN": 1.31, "HISS": 1.37}, {"member": "O_i", "note": "-1 is never the stable charge. Its own record has further notes.", "HSE06": 2.06, "r²SCAN": 1.75}]}, {"quantity": "the classical barrier to capturing an electron, in eV, where the level is in the gap and the curves give one under 2.5", "methods_and_checks": ["DFT, in supercells of 120 to 224 sites, with the screened hybrid HSE06, r²SCAN with 1/ε∞ of exact exchange (DD-r²SCAN), the middle-range hybrid HISS and plain r²SCAN. Each has its own band edges and its own curves, along the line between the two charges' minima. A small v is a vacancy. These missed their lab check: half of 16 in HSE06 were 0.12 to 2.3 eV where the measured activation energy is under 0.09, so a high one doesn't show that the real capture is slow."], "members": [{"member": "C_i", "HSE06": 0.13, "DD-r²SCAN": 0.02, "HISS": 0.03, "r²SCAN": 0.25}, {"member": "O_i", "note": "-1 is never the stable charge. Its own record has further notes."}]}, {"quantity": "the classical barrier to capturing a hole, in eV, where the level is in the gap and the curves give one under 2.5", "methods_and_checks": ["DFT, in supercells of 120 to 224 sites, with the screened hybrid HSE06, r²SCAN with 1/ε∞ of exact exchange (DD-r²SCAN), the middle-range hybrid HISS and plain r²SCAN. Each has its own band edges and its own curves, along the line between the two charges' minima. A small v is a vacancy. These missed their lab check: half of 16 in HSE06 were 0.12 to 2.3 eV where the measured activation energy is under 0.09, so a high one doesn't show that the real capture is slow."], "members": [{"member": "C_i", "note": "HSE06's and r²SCAN's rest on an extended curve."}, {"member": "O_i", "note": "-1 is never the stable charge. Its own record has further notes. HSE06's is 0.2 to 0.5, by where the extension begins. r²SCAN's rests on an extended curve. In HSE06 the range of the hole's barrier includes an extension from a point at which two orbitals seem to mix, which tends to be too high.", "r²SCAN": 0.08}]}]}